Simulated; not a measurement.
{"formula": "CsInSiO4", "space_group": "Imm2", "property": "effective masses", "method": {"name": "r²SCAN without spin–orbit coupling or phonons, as the bare bands' conductivity masses, averaged over each edge's carriers at 300 K", "program": "The DFT code and BoltzTraP2 26.3.1", "known_error": "We have no test on bands as narrow as its holes', whose masses depend strongly on the functional, and whose real carriers often hop as small polarons, while in our tests the electrons' masses of 12 semiconductors were 8% off HSE06's."}, "notes": ["A carrier's mass is the harmonic mean over directions.", "The distance to the next band is the least at one k-point, among the states within 0.1 eV of the edge.", "Coordinates of k are in the reciprocal axes of the conventional cell.", "The remaining notes are on the crystal's structure and ground state.", "The gap in r²SCAN is typically 20 to 30% too narrow, by our tests."], "structure": {"cell": {"a": 5.76, "b": 9.497, "c": 9.549}, "sites": [["Cs", "2a", 0, 0, 0], ["Cs", "2b", 0, 0.5, 0.167], ["In", "4d", 0, 0.1876, 0.4382], ["Si", "4d", 0, 0.3361, 0.7542], ["O", "2a", 0, 0, 0.5352], ["O", "2b", 0, 0.5, 0.8141], ["O", "4d", 0, 0.3427, 0.5852], ["O", "8e", 0.2285, 0.2553, 0.8131]], "relaxed_in": "r²SCAN", "starting_structure": "a calculated one, made by putting other elements into a structure from the Materials Project or the Crystallography Open Database and relaxing it with the learned potential PET-OMat"}, "values": {"electron_mass_mₑ": 0.5, "electron_masses_by_direction_mₑ": {"along a": 0.49, "along b": 0.51, "along c": 0.52}, "electron_density_of_states_mass_mₑ": 0.49, "effective_density_of_conduction_states_at_300_K_per_cm3": 8.7e+18, "conduction_bottom_at": "Γ", "distance_to_the_next_conduction_band_eV": 2.25, "hole_mass_mₑ": 4.3, "hole_masses_by_direction_mₑ": {"along a": 2.6, "along c": 3.5, "along b": 30}, "hole_density_of_states_mass_mₑ": 5.0, "effective_density_of_valence_states_at_300_K_per_cm3": 2.8e+20, "valence_top_at": "zone-boundary point k = (0, 0, 1)", "distance_to_the_next_valence_band_eV": 0.05}, "ground_state": {"method": "r²SCAN", "program": "dft", "energy_above_hull_meV_per_atom": 51, "magnetic_order": "none"}, "run_times": {"this_property": ["r²SCAN single point with band energies, 2 runs (14 atoms, 32 k-points): 16 s (bands at 17 k-points) and 29 s (bands at 38 k-points) on 4 vCPUs (Intel Xeon).", "r²SCAN single point with band energies, 4 runs (14 atoms, 32 k-points): from 11 s (bands at 84 k-points) to 23 s (bands at 320 k-points) on 16 vCPUs (Intel Xeon), summing to 74 s.", "BoltzTraP2, band interpolation and Boltzmann transport (14 atoms, 6 bands, 257 irreducible k-points): 9 s on 4 vCPUs (Intel Xeon).", "Together these used 23 vCPU-minutes."]}}